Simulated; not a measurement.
{"formula": "PdCu6Sn", "space_group": "P-6m2", "property": "relaxed structure and formation energy", "method": {"name": "r²SCAN", "program": "dft", "known_error": "On alloys and other crystals with few anions or none in our tests, it missed measured formation enthalpies by 0.05 eV per atom and volumes by 1.5% on average. Its competing phases and elements may have used any of our builds. Put on one zero, their energies agreed within 0.13 meV per atom in nine of ten, but about one magnetic run in fifty ended in another state."}, "notes": ["A learned potential took the relaxation's first steps, and DFT finished it. No distortion of lower symmetry was looked for, except any that an order of spins or orbitals brings, so the crystal may be unstable against one.", "The values with spin–orbit coupling rest on a further run, with no atom moved. All the others leave it out.", "The hull is built from a list of measured and predicted phases of these elements, in the same method. Most of those were relaxed by a learned potential and then loosely by DFT, which in a few left the potential's cell as it was.", "In our tests the cohesive energies of 22 transition metals missed by 0.4 eV per atom on average, and a compound carries its elements' errors in proportion.", "The states at the Fermi level are averaged over about 0.1 eV.", "A label such as Cu1 counts that element's sites, in the structure's order.", "The formation energy is relative to fcc Pd (ferromagnetic in r²SCAN, unlike the real metal; the moments lower that metal by about 10 meV per Pd atom), fcc Cu and grey Sn.", "Our list of phases has no other structure of this formula, so none was compared.", "r²SCAN puts grey tin, the reference for Sn, about 0.1 eV per atom too far below white tin, the metal (against the real difference in Mehl et al., arXiv:2010.07168). So a metal's formation energy can be about 0.1 eV too high for each Sn atom, as our fit to measured intermetallics also finds, with a wide scatter. That changes its energy above the hull only where elemental Sn is a competing phase."], "structure": {"cell": {"a": 5.315, "c": 4.29}, "sites": [["Pd", "1a", 0, 0, 0], ["Cu", "3j", 0.5088, 0.4912, 0], ["Cu", "3k", 0.8294, 0.1706, 0.5], ["Sn", "1d", "1/3", "2/3", 0.5]], "relaxed_in": "r²SCAN", "before_relaxation": {"source": "a calculated one from the Alexandria database", "space_group": "P-6m2", "cell": {"a": 5.383, "c": 4.346}, "sites": [["Pd", "1a", 0, 0, 0], ["Cu", "3j", 0.5087, 0.4913, 0], ["Cu", "3k", 0.8301, 0.1699, 0.5], ["Sn", "1d", "1/3", "2/3", 0.5]]}}, "values": {"formation_energy_eV_per_atom": -0.03, "energy_above_hull_meV_per_atom": 96, "cohesive_energy_eV_per_atom": 3.87, "band_gap_eV": 0.0, "states_at_fermi_level_per_eV_per_atom": 0.26, "unenhanced_sommerfeld_coefficient_mJ_per_K2_per_mol_of_atoms": 0.62, "density_g_per_cm3": 9.59, "volume_Å3_per_atom": 13.12, "magnetic_order": "none", "formation_energy_with_spin_orbit_eV_per_atom": -0.028, "band_gap_with_spin_orbit_eV": 0.0, "states_at_fermi_level_with_spin_orbit_per_eV_per_atom": 0.26, "dimensions_of_bonding": 3, "is_polar": false, "nearest_neighbours_Å": {"Cu–Cu": 2.52, "Cu–Sn": 2.66, "Pd–Cu": 2.66}, "neighbours": {"Pd": "12 Cu at 2.66 Å [anticuboctahedron]", "Cu1": "8 Cu (2 at 2.52, 4 at 2.60 and 2 at 2.80 Å), 2 Pd at 2.66 Å and 2 Sn at 2.69 Å [anticuboctahedron]", "Cu2": "8 Cu (2 at 2.59, 4 at 2.60 and 2 at 2.72 Å), 2 Sn at 2.66 Å and 2 Pd at 2.66 Å [anticuboctahedron]", "Sn": "12 Cu (6 at 2.66 and 6 at 2.69 Å) [anticuboctahedron]"}, "shortest_distances_of_other_pairs_Å": {"Pd–Sn": 3.74}, "lowest_mixture_of_other_formulas": [{"formula": "Cu", "share_of_atoms": 0.75}, {"formula": "PdSn", "space_group": "Pnma", "share_of_atoms": 0.25, "formation_energy_eV_per_atom": -0.503, "structure_is_from": "the Materials Project"}], "energy_above_that_mixture_meV_per_atom": 96}, "notes_on_the_results": {"notes": ["No lower state came from starting with parallel or opposed spins."]}, "run_times": {"relaxation_and_ground_state": ["The learned potential PET-MAD, first guess at the structure, which DFT may not use (8 atoms): 13 s on 4 vCPUs (AMD EPYC).", "r²SCAN single point, 8 runs: from 7 s (8 atoms, 392 k-points, light settings) to 26 s (16 atoms, 196 k-points, spin-polarised, light settings) on 4 vCPUs (AMD EPYC), summing to 1.7 min.", "r²SCAN single point, 2 runs (16 atoms, 192 k-points, spin-polarised, light settings): 23 to 24 s each on 16 vCPUs (AMD EPYC).", "r²SCAN relaxation (8 atoms, 441 k-points, 5 steps): 14 s on 4 vCPUs (AMD EPYC).", "r²SCAN relaxation (8 atoms, 1,200 k-points, 4 steps): 12 s on 16 vCPUs (AMD EPYC).", "r²SCAN single point with band energies (8 atoms, 576 k-points, bands at 182 k-points): 25 s on 4 vCPUs (AMD EPYC).", "r²SCAN single point with density of states (8 atoms, 252 k-points, 2,016-point k-mesh for the density of states): 18 s on 4 vCPUs (AMD EPYC).", "r²SCAN+SOC single point with density of states (8 atoms, 252 k-points, 2,016-point k-mesh for the density of states): 25 s on 16 vCPUs (AMD EPYC).", "Together these used 34 vCPU-minutes."]}}